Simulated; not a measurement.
{"series": "A molecule parts over two of the surface's atoms (the etchant: HX; the proton's relay: none; the surface: bare GaP(110); the earlier steps: 2 × HX on one P; the atoms to which its halves are drawn: Ga and PH₂)", "what_changes": "the halogen X", "about": "These values are gathered from the members' own records, and the series may have further members that aren't given here. A pair of members is compared in the methods that have both. The methods disagree on it if two put it in opposite orders, each by more than any stated margin, and it's otherwise too close to tell if one is within that margin. Signs are counted likewise. A percentage is null where the mean size is within the margin. Agreement between methods doesn't show that they're right.", "quantities": [{"quantity": "the barrier from the lowest earlier minimum on the surface to the saddle, in eV", "methods_and_checks": ["Plane-wave PAW DFT on slabs in the DFT code, with no zero-point terms. A learned potential proposed the structures, r²SCAN+rVV10 converged them, and any other method is a single point on those. This sort of step hasn't been checked against measurements. Where 17 saddles from the same search were set against experiments, mostly for small molecules on silicon and metals, r²SCAN+rVV10's energy from the gas was off by 0.38 eV on average (70% of their mean size), and too low in 16. RPBE has no dispersion term, so can put a state that dispersion binds, as it does a large adsorbed molecule, far too high. The methods' agreement is therefore also counted without it."], "members": [{"member": "Cl", "note": "Its own record lists a doubt.", "r²SCAN+rVV10": 0.77, "HSE06-D3(BJ)": 0.83, "rev-vdW-DF2": 0.7, "RPBE": 0.84, "ωB97M-V": 0.88}, {"member": "Br", "note": "Its own record lists a doubt. Its path starts after some of the surface's atoms have changed their bonds, whose barrier wasn't calculated.", "r²SCAN+rVV10": 0.78, "HSE06-D3(BJ)": 0.83, "rev-vdW-DF2": 0.72, "RPBE": 0.71, "ωB97M-V": 0.87}], "agreement": {"margin": 0.03, "all methods but RPBE": {"on_each_member's_sign": {"agree": 2, "disagree": 0}, "on_each_pair's_order": {"agree": 0, "disagree": 0, "too_close_to_tell": 1}}, "all methods": {"on_each_member's_sign": {"agree": 2, "disagree": 0}, "on_each_pair's_order": {"agree": 0, "disagree": 0, "too_close_to_tell": 1}}, "HSE06-D3(BJ) against r²SCAN+rVV10": {"on_each_member's_sign": {"agree": 2, "disagree": 0}, "on_each_pair's_order": {"agree": 0, "disagree": 0, "too_close_to_tell": 1}, "mean_difference": 0.055, "mean_absolute_difference_as_percent_of_the_mean_size": 7.1, "mean_absolute_difference_in_changes_between_members_as_percent_of_their_mean_size": null}, "rev-vdW-DF2 against r²SCAN+rVV10": {"on_each_member's_sign": {"agree": 2, "disagree": 0}, "on_each_pair's_order": {"agree": 0, "disagree": 0, "too_close_to_tell": 1}, "mean_difference": -0.065, "mean_absolute_difference_as_percent_of_the_mean_size": 8.4, "mean_absolute_difference_in_changes_between_members_as_percent_of_their_mean_size": null}, "ωB97M-V against r²SCAN+rVV10": {"on_each_member's_sign": {"agree": 2, "disagree": 0}, "on_each_pair's_order": {"agree": 0, "disagree": 0, "too_close_to_tell": 1}, "mean_difference": 0.1, "mean_absolute_difference_as_percent_of_the_mean_size": 12.9, "mean_absolute_difference_in_changes_between_members_as_percent_of_their_mean_size": null}, "RPBE against r²SCAN+rVV10": {"on_each_member's_sign": {"agree": 2, "disagree": 0}, "on_each_pair's_order": {"agree": 0, "disagree": 0, "too_close_to_tell": 1}, "mean_difference": 0.0, "mean_absolute_difference_as_percent_of_the_mean_size": 9.0, "mean_absolute_difference_in_changes_between_members_as_percent_of_their_mean_size": null}}}, {"quantity": "the largest rise on the whole way from the reactants to the products, any desorption included, in eV", "methods_and_checks": ["Plane-wave PAW DFT on slabs in the DFT code, with no zero-point terms. A learned potential proposed the structures, r²SCAN+rVV10 converged them, and any other method is a single point on those. This sort of step hasn't been checked against measurements. Where 17 saddles from the same search were set against experiments, mostly for small molecules on silicon and metals, r²SCAN+rVV10's energy from the gas was off by 0.38 eV on average (70% of their mean size), and too low in 16. RPBE has no dispersion term, so can put a state that dispersion binds, as it does a large adsorbed molecule, far too high. The methods' agreement is therefore also counted without it."], "members": [{"member": "Cl", "note": "Its own record lists a doubt. In r²SCAN+rVV10 its surface after the step lies 1.35 eV above the lowest product found, so a better way to the gas may need up to that much less.", "r²SCAN+rVV10": 1.09, "HSE06-D3(BJ)": 1.33, "rev-vdW-DF2": 0.88, "RPBE": 0.84, "ωB97M-V": 1.01}, {"member": "Br", "note": "Its own record lists a doubt. Its path starts after some of the surface's atoms have changed their bonds, whose barrier wasn't calculated. In r²SCAN+rVV10 its surface after the step lies 1.41 eV above the lowest product found, so a better way to the gas may need up to that much less.", "r²SCAN+rVV10": 1.08, "HSE06-D3(BJ)": 1.31, "rev-vdW-DF2": 0.88, "RPBE": 0.81, "ωB97M-V": 1.01}], "agreement": {"margin": 0.03, "all methods but RPBE": {"on_each_member's_sign": {"agree": 2, "disagree": 0}, "on_each_pair's_order": {"agree": 0, "disagree": 0, "too_close_to_tell": 1}}, "all methods": {"on_each_member's_sign": {"agree": 2, "disagree": 0}, "on_each_pair's_order": {"agree": 0, "disagree": 0, "too_close_to_tell": 1}}, "HSE06-D3(BJ) against r²SCAN+rVV10": {"on_each_member's_sign": {"agree": 2, "disagree": 0}, "on_each_pair's_order": {"agree": 0, "disagree": 0, "too_close_to_tell": 1}, "mean_difference": 0.235, "mean_absolute_difference_as_percent_of_the_mean_size": 21.7, "mean_absolute_difference_in_changes_between_members_as_percent_of_their_mean_size": null}, "rev-vdW-DF2 against r²SCAN+rVV10": {"on_each_member's_sign": {"agree": 2, "disagree": 0}, "on_each_pair's_order": {"agree": 0, "disagree": 0, "too_close_to_tell": 1}, "mean_difference": -0.205, "mean_absolute_difference_as_percent_of_the_mean_size": 18.9, "mean_absolute_difference_in_changes_between_members_as_percent_of_their_mean_size": null}, "ωB97M-V against r²SCAN+rVV10": {"on_each_member's_sign": {"agree": 2, "disagree": 0}, "on_each_pair's_order": {"agree": 0, "disagree": 0, "too_close_to_tell": 1}, "mean_difference": -0.075, "mean_absolute_difference_as_percent_of_the_mean_size": 6.9, "mean_absolute_difference_in_changes_between_members_as_percent_of_their_mean_size": null}, "RPBE against r²SCAN+rVV10": {"on_each_member's_sign": {"agree": 2, "disagree": 0}, "on_each_pair's_order": {"agree": 0, "disagree": 0, "too_close_to_tell": 1}, "mean_difference": -0.26, "mean_absolute_difference_as_percent_of_the_mean_size": 24.0, "mean_absolute_difference_in_changes_between_members_as_percent_of_their_mean_size": null}}}, {"quantity": "the saddle's energy from the gas, in eV", "methods_and_checks": ["Plane-wave PAW DFT on slabs in the DFT code, with no zero-point terms. A learned potential proposed the structures, r²SCAN+rVV10 converged them, and any other method is a single point on those. This sort of step hasn't been checked against measurements. Where 17 saddles from the same search were set against experiments, mostly for small molecules on silicon and metals, r²SCAN+rVV10's energy from the gas was off by 0.38 eV on average (70% of their mean size), and too low in 16. RPBE has no dispersion term, so can put a state that dispersion binds, as it does a large adsorbed molecule, far too high. The methods' agreement is therefore also counted without it."], "members": [{"member": "Cl", "note": "Its own record lists a doubt. Its saddle is very loose, or another motion's.", "r²SCAN+rVV10": 0.36, "HSE06-D3(BJ)": 0.38, "rev-vdW-DF2": 0.31, "RPBE": 0.82, "ωB97M-V": 0.5}, {"member": "Br", "note": "Its own record lists a doubt. Its path starts after some of the surface's atoms have changed their bonds, whose barrier wasn't calculated.", "r²SCAN+rVV10": 0.22, "HSE06-D3(BJ)": 0.23, "rev-vdW-DF2": 0.23, "RPBE": 0.81, "ωB97M-V": 0.44}], "agreement": {"margin": 0.03, "all methods but RPBE": {"on_each_member's_sign": {"agree": 2, "disagree": 0}, "on_each_pair's_order": {"agree": 1, "disagree": 0}}, "all methods": {"on_each_member's_sign": {"agree": 2, "disagree": 0}, "on_each_pair's_order": {"agree": 0, "disagree": 0, "too_close_to_tell": 1}}, "HSE06-D3(BJ) against r²SCAN+rVV10": {"on_each_member's_sign": {"agree": 2, "disagree": 0}, "on_each_pair's_order": {"agree": 1, "disagree": 0}, "mean_difference": 0.015, "mean_absolute_difference_as_percent_of_the_mean_size": 5.2, "mean_absolute_difference_in_changes_between_members_as_percent_of_their_mean_size": 7.1}, "rev-vdW-DF2 against r²SCAN+rVV10": {"on_each_member's_sign": {"agree": 2, "disagree": 0}, "on_each_pair's_order": {"agree": 1, "disagree": 0}, "mean_difference": -0.02, "mean_absolute_difference_as_percent_of_the_mean_size": 10.3, "mean_absolute_difference_in_changes_between_members_as_percent_of_their_mean_size": 42.9}, "ωB97M-V against r²SCAN+rVV10": {"on_each_member's_sign": {"agree": 2, "disagree": 0}, "on_each_pair's_order": {"agree": 1, "disagree": 0}, "mean_difference": 0.18, "mean_absolute_difference_as_percent_of_the_mean_size": 62.1, "mean_absolute_difference_in_changes_between_members_as_percent_of_their_mean_size": 57.1}, "RPBE against r²SCAN+rVV10": {"on_each_member's_sign": {"agree": 2, "disagree": 0}, "on_each_pair's_order": {"agree": 0, "disagree": 0, "too_close_to_tell": 1}, "mean_difference": 0.525, "mean_absolute_difference_as_percent_of_the_mean_size": 181.0, "mean_absolute_difference_in_changes_between_members_as_percent_of_their_mean_size": 92.9}}}, {"quantity": "the adsorption energy, in eV", "methods_and_checks": ["Plane-wave PAW DFT on slabs in the DFT code, with no zero-point terms. A learned potential proposed the structures, r²SCAN+rVV10 converged them, and any other method is a single point on those. This sort of step hasn't been checked against measurements. Where 17 saddles from the same search were set against experiments, mostly for small molecules on silicon and metals, r²SCAN+rVV10's energy from the gas was off by 0.38 eV on average (70% of their mean size), and too low in 16. RPBE has no dispersion term, so can put a state that dispersion binds, as it does a large adsorbed molecule, far too high. The methods' agreement is therefore also counted without it."], "members": [{"member": "Cl", "note": "Its own record lists a doubt.", "rev-vdW-DF2": -0.39, "RPBE": 0.14, "ωB97M-V": -0.38}, {"member": "Br", "note": "Its own record lists a doubt. Its path starts after some of the surface's atoms have changed their bonds, whose barrier wasn't calculated.", "HSE06-D3(BJ)": -0.6, "rev-vdW-DF2": -0.49, "RPBE": 0.11, "ωB97M-V": -0.43}]}, {"quantity": "the reaction energy, in eV", "methods_and_checks": ["Plane-wave PAW DFT on slabs in the DFT code, with no zero-point terms. A learned potential proposed the structures, r²SCAN+rVV10 converged them, and any other method is a single point on those. This sort of step hasn't been checked against measurements. Where 17 saddles from the same search were set against experiments, mostly for small molecules on silicon and metals, r²SCAN+rVV10's energy from the gas was off by 0.38 eV on average (70% of their mean size), and too low in 16. RPBE has no dispersion term, so can put a state that dispersion binds, as it does a large adsorbed molecule, far too high. The methods' agreement is therefore also counted without it."], "members": [{"member": "Cl", "note": "Its own record lists a doubt. It's to the lowest product found, which is at another bond or site than the path. The path's own is +0.64 eV in r²SCAN+rVV10.", "r²SCAN+rVV10": -0.71, "HSE06-D3(BJ)": -0.53, "rev-vdW-DF2": -0.75, "RPBE": -0.85, "ωB97M-V": -0.8}, {"member": "Br", "note": "Its own record lists a doubt. Its path starts after some of the surface's atoms have changed their bonds, whose barrier wasn't calculated. It's to the lowest product found. The path's own is +0.52 eV in r²SCAN+rVV10.", "r²SCAN+rVV10": -0.88, "HSE06-D3(BJ)": -0.78, "rev-vdW-DF2": -0.89, "RPBE": -0.94, "ωB97M-V": -0.96}], "agreement": {"margin": 0.03, "all methods but RPBE": {"on_each_member's_sign": {"agree": 2, "disagree": 0}, "on_each_pair's_order": {"agree": 1, "disagree": 0}}, "all methods": {"on_each_member's_sign": {"agree": 2, "disagree": 0}, "on_each_pair's_order": {"agree": 1, "disagree": 0}}, "HSE06-D3(BJ) against r²SCAN+rVV10": {"on_each_member's_sign": {"agree": 2, "disagree": 0}, "on_each_pair's_order": {"agree": 1, "disagree": 0}, "mean_difference": 0.14, "mean_absolute_difference_as_percent_of_the_mean_size": 17.6, "mean_absolute_difference_in_changes_between_members_as_percent_of_their_mean_size": 47.1}, "rev-vdW-DF2 against r²SCAN+rVV10": {"on_each_member's_sign": {"agree": 2, "disagree": 0}, "on_each_pair's_order": {"agree": 1, "disagree": 0}, "mean_difference": -0.025, "mean_absolute_difference_as_percent_of_the_mean_size": 3.1, "mean_absolute_difference_in_changes_between_members_as_percent_of_their_mean_size": 17.6}, "ωB97M-V against r²SCAN+rVV10": {"on_each_member's_sign": {"agree": 2, "disagree": 0}, "on_each_pair's_order": {"agree": 1, "disagree": 0}, "mean_difference": -0.085, "mean_absolute_difference_as_percent_of_the_mean_size": 10.7, "mean_absolute_difference_in_changes_between_members_as_percent_of_their_mean_size": 5.9}, "RPBE against r²SCAN+rVV10": {"on_each_member's_sign": {"agree": 2, "disagree": 0}, "on_each_pair's_order": {"agree": 1, "disagree": 0}, "mean_difference": -0.1, "mean_absolute_difference_as_percent_of_the_mean_size": 12.6, "mean_absolute_difference_in_changes_between_members_as_percent_of_their_mean_size": 47.1}}}]}